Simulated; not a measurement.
{"formula": "Fe3Ge2", "space_group": "R-3m", "property": "Bader charges", "method": {"name": "r²SCAN, with Bader's analysis of the density", "program": "our DFT code", "known_error": "In our tests on over 100 crystals, our DFT code's and VASP's mean charges of an element differed by 0.01 e in the median, and by about 0.3 e at most, in perchlorates, where our DFT code's match a calculation with all the electrons."}, "notes": ["Sites are numbered by element in the order of the structure's list, and are given only where an element's atoms differ by 0.05 e or more.", "A Bader charge is not an oxidation state: in a salt it's usually smaller, and in an alloy it also counts how the atoms share the space.", "Our own script averages the atoms' charges, and gives any maximum of the density on a bond between two like atoms of a non-metal or metalloid to those atoms.", "Electrons between the atoms, as in an electride, count as an atom's unless the density has a maximum there.", "The remaining notes are on the crystal's structure and ground state.", "r²SCAN puts the magnetic metals Cr, Fe and Co too low in energy beside many of their compounds, so one that has been made can seem unstable, most of all where that element is among its competing phases.", "r²SCAN can give a metal moments that are too large, or that the real one lacks, and can choose the wrong order."], "structure": {"cell": {"a": 5.009, "c": 19.053}, "sites": [["Fe", "18h", 0.1649, 0.8351, 0.4398], ["Ge", "6c", 0, 0, 0.1153], ["Ge", "6c", 0, 0, 0.3325]], "relaxed_in": "r²SCAN", "starting_structure": "a guess, made by putting other elements into another crystal's structure, and relaxing or resizing it with learned potentials"}, "values": {"mean_charges_e": {"Fe": 0.17, "Ge": -0.25}, "charges_of_unlike_sites_e": {"Ge1": -0.32, "Ge2": -0.19}, "mean_basin_volumes_Å3": {"Fe": 11.3, "Ge": 17.5}}, "ground_state": {"method": "r²SCAN", "program": "our DFT code", "energy_above_hull_meV_per_atom": 24, "magnetic_order": "antiferromagnetic"}, "run_times": {"this_property": ["Our DFT code, r²SCAN single point with Bader charges (20 atoms, 400 k-points, spin-polarised): 38 s on 16 vCPUs (AMD EPYC)."]}}